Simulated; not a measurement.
{"formula": "KPbHF6", "space_group": "P1", "property": "refractive index and optical absorption", "method": {"name": "r²SCAN by independent particles, moved to HSE06's gap, without excitons, local fields, phonons or spin–orbit coupling", "program": "dft", "known_error": "In our tests on 54 crystals with direct gaps over 1.2 eV, it missed the refractive index measured below the gap by 3% on average, while Abbe numbers were about a quarter too high, and absorption near the edge was often only half the measured."}, "notes": ["If p, d or f levels of Pb form a band edge, spin–orbit coupling mixes them, which can brighten a weak or forbidden transition, though not one that parity forbids, and can shrink the spread between polarisations.", "The onsets rest on HSE06's gap, which is too narrow in such halides, and leave out excitons, which lower a real edge and so take back part of that error. In our tests on five, that gap lay from 1.5 eV under the measured edge of absorption to 0.3 above it.", "The remaining notes are on the crystal's structure and ground state.", "The gap of a halide in r²SCAN is typically 25 to 35% too narrow, by our tests."], "caution": "The crystal's structure or ground state is in some doubt; see the notes after the results.", "values": {"refractive_index_at_long_wavelengths": 1.48, "electronic_permittivity": 2.2, "refractive_index_at_589_nm": 1.5, "refractive_index_at_589_nm_by_polarisation": {"at 31° from c": 1.46, "at 59° from a": 1.49, "at 43° from b": 1.54}, "birefringence_at_long_wavelengths": 0.074, "birefringence_at_589_nm": 0.078, "abbe_number": 44, "onset_of_direct_absorption_at_1_per_μm_eV": 5.38, "onset_above_band_gap_eV": 0.16, "onset_of_direct_absorption_at_10_per_μm_eV": 5.72, "direct_absorption_at_589_nm_per_μm": 0, "efficiency_of_an_ideal_solar_cell_0.5_μm_thick_by_direct_absorption_percent": 0.0}, "structure": {"cell": {"a": 4.787, "b": 5.369, "c": 5.934, "alpha": 86.16, "beta": 64.89, "gamma": 81.86}, "sites": [["K", "1a", 0, 0, 0], ["Pb", "1a", 0.6523, 0.5582, 0.6028], ["H", "1a", 0.3638, 0.4888, 0.2945], ["F", "1a", 0.0984, 0.6043, 0.315], ["F", "1a", 0.2034, 0.4771, 0.8009], ["F", "1a", 0.5086, 0.879, 0.4608], ["F", "1a", 0.5737, 0.3972, 0.2845], ["F", "1a", 0.6096, 0.7608, 0.8988], ["F", "1a", 0.8374, 0.2066, 0.642]], "relaxed_in": "r²SCAN", "starting_structure": "a calculated one from the Alexandria database"}, "ground_state": {"method": "r²SCAN", "program": "dft", "energy_above_hull_meV_per_atom": 47, "magnetic_order": "none"}, "notes_on_the_results": {"notes": ["Every transition is moved up by 1.42 eV, which makes the least direct gap 5.36 eV, as in HSE06. The band gap in HSE06 is 5.23 eV, and without phonons nothing is absorbed between the two.", "The transition across r²SCAN's least direct gap, at Γ, is weak: its Kane energy 2|p|²/m is 0.53 eV, as a mean over polarisations. The first transition at that point whose mean Kane energy is 1 eV or more lies 2.41 eV higher.", "Some polarisation reaches 1 per μm at 5.36 eV, and at 5.58 eV all of them do, a spread of 0.23 eV. The first polarisation lies at 29° from a and the last at 59° from b, 89° apart.", "Up to 12 eV, the mean ε₂, smoothed by 0.1 eV, has peaks of 1.4 at 6.1 eV, 3.4 at 8.4 eV and 1.1 at 11.4 eV.", "The remaining notes are on the crystal's structure and ground state.", "Started from a learned potential's guess instead, DFT relaxes the crystal into another form, with space group P1 and 15.21 Å³ per atom, which is 25 meV per atom lower, and which the energy above the hull doesn't count."]}, "run_times": {"this_property": ["HSE06 single point with band energies (9 atoms, 48 k-points, bands at 4 k-points): 9 s on 16 vCPUs (AMD EPYC).", "r²SCAN single point with independent-particle optics (9 atoms, 144 k-points, 72-point k-mesh for the optics, 63 bands, k·p interpolation between the k-points): 47 s on 4 vCPUs (Intel Xeon).", "r²SCAN single point with independent-particle optics (9 atoms, 144 k-points, 1 k-point for the optics, 17 empty bands): 35 s on 4 vCPUs (Intel Xeon).", "Together these used 7.9 vCPU-minutes."]}}